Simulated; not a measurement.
{"formula": "Fr2CrH4F10", "space_group": "P2_1/c", "property": "orbital make-up of the electronic states", "method": {"name": "r²SCAN+U (U = 1 eV on Cr), with Löwdin's projections of the states", "program": "our DFT code", "known_error": "In our tests on eleven compounds of Cr to Ni, VASP's U, which acts on other orbitals than our DFT code's, gave the d states 1 to 9 points more of the valence edge, in one made the lowest empty state another band's, and moved the d states' centre up by up to 0.4 eV and the anion's p down by up to 0.6 in the five where those were compared, while another choice of orbitals often changes a share by 10 to 60% of itself."}, "notes": ["Our DFT code projects the states on free atoms' orbitals, made orthogonal by Löwdin's method, and our own script averages over energy, so counts and shares are approximate.", "A shell's centre is the mean energy of the middle 80% of its filled states, over all its element's atoms, and its marks are the means around their 10% and 90% points. Its count includes its share of the bonds, so a formally empty shell has one too.", "What a shell has below the lowest energy that is counted, as in the 2s bands of N, O and F, is left out, so its count can be short.", "Energies are from the valence-band top, and states are counted down to −12 eV. A shell may have gaps between its marks, so its centre is a mean and needn't be a level. Weight in a distant band can pull a mark far out, and the centre too.", "The U lowers the filled states of the shell that it acts on and raises the empty ones, so these figures depend on its size.", "The shares of the highest filled and the lowest empty state are means over any states that are degenerate with them. Those within 0.3 eV can differ, since a flatter band nearby can outweigh that state.", "The rest of the states lies in shells that aren't named, such as most elements' outer s, or in no orbital, as between the atoms. Most metals' empty p shells aren't projected on, so their neighbours' counts and shares take in part of that weight.", "The values leave out spin–orbit coupling.", "The remaining notes are on the crystal's structure and ground state.", "Nearly all the compounds of Fr from which the hull is built are copies of like elements' compounds, so a missing competing phase is likelier than usual.", "In our tests on five chlorides and bromides, the gap in r²SCAN with a U was up to 1.5 eV too narrow. We have tested no fluoride, whose gap may be several eV too narrow.", "r²SCAN+U can choose the wrong magnetic order, or give one to a crystal that really has none."], "caution": "The crystal's structure or ground state is in some doubt; see the notes after the results.", "structure": {"cell": {"a": 7.762, "b": 6.888, "c": 10.738, "beta": 114.93}, "sites": [["Fr", "4e", 0.3663, 0.2269, 0.8398], ["Cr", "2a", 0, 0, 0], ["H", "4e", 0.1602, 0.6083, 0.9964], ["H", "4e", 0.2234, 0.7045, 0.7593], ["F", "4e", 0.0218, 0.73, 0.4243], ["F", "4e", 0.0408, 0.6263, 0.6649], ["F", "4e", 0.2518, 0.0352, 0.0625], ["F", "4e", 0.2549, 0.5114, 0.0413], ["F", "4e", 0.3493, 0.7519, 0.3222]], "relaxed_in": "r²SCAN+U (U = 1 eV on Cr)", "starting_structure": "a guess, made by putting other elements into another crystal's structure, with its cell estimated from like compounds, by learned potentials and a fit to DFT's volumes"}, "values": {"filled_shells": {"Cr 3d": {"electrons_per_atom": 3.7, "centre_eV": -3.18, "lower_mark_eV": -5.1, "upper_mark_eV": -0.1}, "H 1s": {"electrons_per_atom": 0.3, "centre_eV": -6.38, "lower_mark_eV": -6.6, "upper_mark_eV": -5.5}, "F 2p": {"electrons_per_atom": 5.6, "centre_eV": -2.91, "lower_mark_eV": -5.7, "upper_mark_eV": -1.8}}, "shares_within_0.3_eV_of_the_valence_band_top_percent": {"Cr 3d": 54, "F 2p": 41, "the rest": 4}, "shares_within_0.3_eV_of_the_conduction_band_bottom_percent": {"Cr 3d": 69, "F 2p": 27, "the rest": 5}, "shares_of_the_highest_filled_state_percent": {"Cr 3d": 52, "F 2p": 42, "the rest": 5}, "shares_of_the_lowest_empty_state_percent": {"Cr 3d": 69, "F 2p": 26, "the rest": 5}, "other_spins_edge_below_the_valence_band_top_eV": 1.54, "other_spins_edge_above_the_conduction_band_bottom_eV": 1.46, "top_and_bottom_have_opposite_spins": false}, "ground_state": {"method": "r²SCAN+U", "program": "our DFT code", "energy_above_hull_meV_per_atom": 0, "magnetic_order": "ferromagnetic", "kind_of_order_is_decided_in_this_method": false}, "notes_on_the_results": {"notes": ["The remaining notes are on the crystal's structure and ground state.", "The magnetic order is undecided, since the lowest states are too close to rank with confidence.", "The electrons with a U may settle in several states, and this is the lowest that a search found in this cell."]}, "run_times": {"this_property": ["Our DFT code, r²SCAN+U single point with density of states (34 atoms, 48 k-points, 384-point k-mesh for the density of states, spin-polarised): 5.2 min on 16 vCPUs (Intel Xeon)."]}}